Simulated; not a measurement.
{"reaction": "AlCl3 + HF → AlFCl2 + HCl", "what": "Exchange of Cl in aluminium trichloride with HF, in the gas", "about": "Each species is calculated as one uncharged molecule in vacuum, in its lowest form found, whatever its form in a real solid, liquid or vapour. Molecules are chosen to fill series, and some have never been made.", "series": ["Exchange of Cl in MCl3 with HF, in the gas", "Exchange of X in AlX3 with HF, in the gas", "Exchange of Cl in AlClZ2 with HF, in the gas", "Exchange of Cl in AlCl3 with a co-reactant, in the gas"], "method": {"program": "The DFT code, in Gaussian basis sets, with all electrons and scalar relativity (X2C).", "structures": "Shapes, conformers and spins were searched with the learned potential OrbMol-v2. The lowest few of each spin were then relaxed in PBE0-D3(BJ), which also gave the harmonic vibrations. That used x2c-TZVPPall on C and H, and the energies' basis on other atoms.", "energies": "Single points on those structures, each with a search for lower electronic states, in x2c-TZVPPall (quadruple zeta from K on) with added diffuse functions, and with no counterpoise correction. Open shells are unrestricted, and so is a singlet where that lowers it. Each species has the spin that is lowest in ωB97M-V, which is the main method. ωB97M(2) is a double hybrid.", "CCSD(T)": "On restricted Hartree–Fock orbitals, in x2c-TZVPPall, plus MP2's change on going to x2c-QZVPPall with added diffuse functions. Hf to Hg instead have cc-pwCVTZ-PP and cc-pwCVQZ-PP, with core potentials. The valence is correlated, with any shells just under it, and the rest is frozen. It isn't extrapolated to a complete basis.", "thermal_terms": "An ideal gas at 1 bar, of rigid rotors with PBE0-D3(BJ)'s unscaled harmonic vibrations. The entropy of modes under about 100 cm⁻¹ is damped by Grimme's formula. Only one conformer counts, so entropies and free energies of floppy molecules are rough. All the methods share these terms, and the spin–orbit shift.", "charges_and_bond_orders": "Intrinsic charges and spin populations come from the DFT code's own form of intrinsic atomic orbitals, and bond orders are Wiberg–Mayer indices in similar orbitals.", "spin_orbit_coupling": "Only degenerate radicals' first-order lowering is counted, from their PBE0 orbitals, or for a free atom from the DFT code's built-in PBE atom."}, "check_against_measurements": "On 30 measured exchange enthalpies (nearly all the mean, per ligand, of replacing all of a centre's halides, methyls or hydrides with HF or water), ωB97M-V is off by a mean of 5 kJ/mol (11%), and passes the marks that were set beforehand. Its changes between like molecules are 19% off, and 58 of the 58 clear ones have the right sign. The other methods' mean errors are PBE0-D3(BJ) 15% on 32, r²SCAN-D4 10% on 32, ωB97M(2) 9.7%, CCSD(T) 7.6%. Cases that the two ωB97M functionals were probably fitted to don't count for those.", "check_of_the_search": "Of 139 random reactions that were searched again, with 2.5 times the effort and other random starts, 0 of 263 species and 2 of 32 saddles came out over 4 kJ/mol lower. The largest fall in a barrier was 41 kJ/mol (13%). The reaction enthalpies moved by a mean of 0.1 kJ/mol (0.04%). That leaves out 1 whose repeat hadn't ended.", "products_less_reactants": {"enthalpy_at_298_K_kJ_per_mol": {"ωB97M-V": -23.2, "PBE0-D3(BJ)": -16.9, "r²SCAN-D4": -24.6, "ωB97M(2)": -23.6, "CCSD(T)": -25.7}, "agreement": "The 5 values agree on its sign. They span 9 kJ/mol, or 38% of ωB97M-V's.", "its_parts_kJ_per_mol": {"ωB97M-V electronic energy": -18.1, "spin–orbit shift": 0.0, "PBE0-D3(BJ) zero-point energy": -4.4, "heating to 298 K": -0.8}, "PBE0-D3(BJ)_entropy_at_298_K_J_per_mol_K": 11, "ωB97M-V_Gibbs_energy_at_1_bar_kJ_per_mol": {"298 K": -26, "500 K": -29, "700 K": -31}, "D3(BJ)_dispersion's_part_of_PBE0's_value_kJ_per_mol": 3.0}, "barrier": {"path": "One step, in the reactant's spin, in which one molecule of the co-reactant binds to the centre, and passes a hydrogen to the leaving ligand's donor atom. No other mechanism was searched, and one may be faster. Any complex of the two reactants isn't calculated here. Where a Lewis acid meets a base such as NH3 or H2O, the barrier from their complex can be higher by 100 kJ/mol or more.", "search": "It's the lowest found in 16 tries with the learned potential OrbMol-v2, refined in PBE0-D3(BJ). It was followed downhill to both sides in PBE0-D3(BJ) too.", "check_against_measurements": "This kind of step is unchecked, as the check had no such case. A check on 9 measured activation energies (of β-hydride elimination from alkyls of B, Al and Ga, and of the decay of SiH4, Si2H6 and GeH4) missed its marks, as only 5 gave a saddle in PBE0. With ωB97M-V added for such saddles, 9 of the same cases give one, and ωB97M-V is off by a mean of 10 kJ/mol (6.3%), and most on Si2H6, whose saddle lies under its products. Its changes between like molecules are 83% off, and too few are clear for a verdict.", "notes": ["The saddle lies below the separate reactants, which first bind to each other.", "In enthalpy the saddle lies below the separate products, so parting those takes more than this barrier."], "from_the_separate_reactants_to_the_saddle_without_tunnelling": {"enthalpy_at_298_K_kJ_per_mol": {"ωB97M-V": -40.7, "PBE0-D3(BJ)": -44.9, "r²SCAN-D4": -56.7, "ωB97M(2)": -36.4, "CCSD(T)": -35.8}, "agreement": "The 5 values agree on its sign. They span 21 kJ/mol, or 51% of ωB97M-V's.", "its_parts_kJ_per_mol": {"ωB97M-V electronic energy": -31.9, "spin–orbit shift": 0.0, "PBE0-D3(BJ) zero-point energy": -3.4, "heating to 298 K": -5.3}, "PBE0-D3(BJ)_entropy_at_298_K_J_per_mol_K": -134, "ωB97M-V_Gibbs_energy_at_1_bar_kJ_per_mol": {"298 K": -1, "500 K": 27, "700 K": 55}, "D3(BJ)_dispersion's_part_of_PBE0's_value_kJ_per_mol": -4.7}, "saddle_in_PBE0-D3(BJ)": {"imaginary_wavenumber_cm⁻¹": 592, "breaking": [{"bond": "F–H", "length_Å": 1.256, "order": 0.29}, {"bond": "Al–Cl", "length_Å": 2.313, "order": 0.5}], "forming": [{"bond": "Cl–H", "length_Å": 1.488, "order": 0.56}, {"bond": "Al–F", "length_Å": 1.773, "order": 0.4}], "moving_hydrogen's_intrinsic_charge_e": 0.35, "centre's_intrinsic_charge_e": 1.13, "atoms_Å": "Al 0.000 0.000 0.000; Cl 0.780 0.882 -1.706; Cl 1.671 -0.768 1.403; Cl -1.591 -1.325 -0.090; F -0.099 1.114 1.376; H 0.848 0.406 1.800"}}, "rates": {"method": "Transition-state theory for this one path, with no tunnelling or recrossing, for a free precursor molecule in 100 Pa of the co-reactant. It's capped where the step or its reverse would outrun the collisions of hard spheres 5 Å across. Where the two bind by over about 90 kJ/mol, most of the precursor can be held as their complex, and reacts more slowly than this. It's the forward rate alone, in the high-pressure limit, so a small molecule at a reactor's pressure can be far slower, and a surface far faster. The rates aren't checked against measurements, and an error of 10 kJ/mol changes one 8-fold at 300 °C. The methods share their entropies, whose error can be tenfold too, and isn't in the spread.", "200 °C": {"log10_of_the_rate_per_s": {"ωB97M-V": 7.0, "PBE0-D3(BJ)": 7.0, "r²SCAN-D4": 7.0, "ωB97M(2)": 6.9, "CCSD(T)": 6.9}, "spread_across_methods_in_powers_of_ten": 0.1, "at the cap that the reactants' meeting sets": ["ωB97M-V", "PBE0-D3(BJ)", "r²SCAN-D4"]}, "300 °C": {"log10_of_the_rate_per_s": {"ωB97M-V": 6.7, "PBE0-D3(BJ)": 6.9, "r²SCAN-D4": 6.9, "ωB97M(2)": 6.3, "CCSD(T)": 6.2}, "spread_across_methods_in_powers_of_ten": 0.7, "at the cap that the reactants' meeting sets": ["PBE0-D3(BJ)", "r²SCAN-D4"], "in_ωB97M-V": {"set_by": "the saddle", "ΔH_kJ_per_mol": -41, "log10_of_the_prefactor_of_exp(−ΔH/RT)_per_s": 2.9}}, "400 °C": {"log10_of_the_rate_per_s": {"ωB97M-V": 6.2, "PBE0-D3(BJ)": 6.5, "r²SCAN-D4": 6.9, "ωB97M(2)": 5.8, "CCSD(T)": 5.8}, "spread_across_methods_in_powers_of_ten": 1.1, "at the cap that the reactants' meeting sets": ["r²SCAN-D4"], "in_ωB97M-V": {"set_by": "the saddle", "ΔH_kJ_per_mol": -41, "log10_of_the_prefactor_of_exp(−ΔH/RT)_per_s": 3.0}}}, "species": [{"species": "AlCl3", "name": "aluminium trichloride", "formula": "AlCl3", "spin": "singlet", "starts_relaxed": {"by the learned potential": 16, "by DFT, until clearly higher": 3}, "in_PBE0-D3(BJ)": {"bonds_to_the_centre": [{"ligand": "Cl", "count": 3, "distances_Å": {"Al–Cl": 2.068}, "bond_order": 0.96, "relaxed_force_constant_N_per_m": 283, "ligand's_intrinsic_charge_e": -0.35}], "angles_degrees": {"Cl–Al–Cl": [120]}, "centre's_charge_e": {"intrinsic": 1.05, "Bader": 2.4}, "dipole_moment_D": 0.0, "highest_filled_level_eV": -9.4, "orbital_gap_eV": 7.9, "zero_point_energy_kJ_per_mol": 12.7, "entropy_at_298_K_J_per_mol_K": 313, "strongest_harmonic_infrared_bands_[cm⁻¹,km/mol]": [[143, 14], [202, 31], [624, 345]], "atoms_Å": "Al 0.000 0.000 0.000; Cl 0.428 1.221 -1.613; Cl 1.444 -0.356 1.436; Cl -1.870 -0.864 0.178"}}, {"species": "HF", "name": "hydrogen fluoride", "formula": "HF", "smiles": "F", "spin": "singlet"}, {"species": "AlFCl2", "name": "dichlorofluoroaluminium", "formula": "AlCl2F", "spin": "singlet", "starts_relaxed": {"by the learned potential": 16, "by DFT, until clearly higher": 3}, "in_PBE0-D3(BJ)": {"bonds_to_the_centre": [{"ligand": "F", "count": 1, "distances_Å": {"Al–F": 1.633}, "bond_order": 0.65, "relaxed_force_constant_N_per_m": 493, "ligand's_intrinsic_charge_e": -0.6}, {"ligand": "Cl", "count": 2, "distances_Å": {"Al–Cl": 2.064}, "bond_order": 0.98, "relaxed_force_constant_N_per_m": 289, "ligand's_intrinsic_charge_e": -0.35}], "angles_degrees": {"Cl–Al–Cl": [121], "Cl–Al–F": [119]}, "centre's_charge_e": {"intrinsic": 1.3, "Bader": 2.46}, "dipole_moment_D": 0.49, "highest_filled_level_eV": -9.66, "orbital_gap_eV": 8.11, "zero_point_energy_kJ_per_mol": 15.2, "entropy_at_298_K_J_per_mol_K": 311, "strongest_harmonic_infrared_bands_[cm⁻¹,km/mol]": [[201, 23], [232, 56], [438, 7], [636, 213], [886, 146]], "atoms_Å": "Al 0.000 0.000 0.000; F 0.338 0.968 -1.271; Cl 1.447 -0.322 1.436; Cl -1.865 -0.874 0.135"}}, {"species": "HCl", "name": "hydrogen chloride", "formula": "HCl", "smiles": "Cl", "spin": "singlet"}], "run_times": ["search over shapes, conformers and spins, with the learned potential OrbMol-v2, 4 runs (2 to 4 atoms): 9 to 15 s each on 4 vCPUs (AMD EPYC).", "PBE0-D3(BJ) relaxations and vibrations, in the DFT code, 4 runs (2 to 4 atoms): 4 to 50 s each on 4 vCPUs (AMD EPYC).", "single points in four functionals, with PBE0's charges and bond orders, in the DFT code, 5 runs (2 to 6 atoms): 8 to 26 s each on 4 vCPUs (AMD EPYC).", "CCSD(T) in a triple-zeta basis, and MP2 in a quadruple-zeta one, in the DFT code, 3 runs (4 to 6 atoms): 6 to 12 s each on 8 vCPUs (AMD EPYC).", "CCSD(T) in a triple-zeta basis, and MP2 in a quadruple-zeta one, in the DFT code, 2 runs (2 atoms): 3 s each on 4 vCPUs (AMD EPYC).", "search for the saddle point, with the learned potential OrbMol-v2 (6 atoms): 70 s on 4 vCPUs (AMD EPYC).", "PBE0-D3(BJ) saddle search and vibrations, in the DFT code (6 atoms): 95 s on 4 vCPUs (AMD EPYC)."]}